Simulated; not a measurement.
{"formula": "La2Pt4AgZn3", "space_group": "P-4m2", "property": "orbital make-up of the electronic states", "method": {"name": "r²SCAN, with Löwdin's projections of the states", "program": "our DFT code", "known_error": "In our tests on 61 crystals, our DFT code and VASP agreed within 0.05 eV on a centre and 1 point on a share nine times in ten, but another choice of orbitals often changes a share by 10 to 60% of itself, and typically moves a centre by 0.1 eV, or by 0.3 for an early metal's d and 0.7 for a metal's p."}, "notes": ["Our DFT code projects the states on free atoms' orbitals, made orthogonal by Löwdin's method, and our own script averages over energy, so counts and shares are approximate.", "A shell's centre is the mean energy of the middle 80% of its filled states, over all its element's atoms, and its marks are the means around their 10% and 90% points. Its count includes its share of the bonds, so a formally empty shell has one too.", "In our tests against measurement (in arXiv:1505.05245 and arXiv:2007.11150), r²SCAN put the d states of Zn and Cd 1.6 to 3.2 eV too high.", "Energies are from the Fermi level, and states are counted down to −12 eV, or −17 for La 5d and Zn 3d. A shell may have gaps between its marks, so its centre is a mean and needn't be a level. Weight in a distant band can pull a mark far out, and the centre too.", "Densities of states are of both spins, and are converged to about 5%, except beside narrow peaks and in dips. Those at the Fermi level are averaged over about 0.1 eV, so beside a steep edge they take in its tail.", "The d shell of La is wide enough to take in part of the neighbours' states, so its weight in the filled states and at the Fermi level can be too high.", "The f shell of La is empty in the free atom, so its count is mixed in from other states, and its weight in the filled states and at the Fermi level depends much on the projection.", "These states are calculated without spin–orbit coupling, which would split Pt 5d."], "caution": "Some of these results are doubtful; see the notes after them.", "values": {"filled_shells": {"La 5d": {"electrons_per_atom": 2.2, "centre_eV": -2.97, "lower_mark_eV": -6.2, "upper_mark_eV": -0.3}, "La 4f": {"electrons_per_atom": 0.2, "centre_eV": -2.35, "lower_mark_eV": -4.9, "upper_mark_eV": -0.4}, "Pt 5d": {"electrons_per_atom": 9.2, "centre_eV": -3.24, "lower_mark_eV": -5.3, "upper_mark_eV": -1.9}, "Ag 4d": {"electrons_per_atom": 9.8, "centre_eV": -5.01, "lower_mark_eV": -5.8, "upper_mark_eV": -2.8}, "Zn 3d": {"electrons_per_atom": 10.0, "centre_eV": -7.36, "lower_mark_eV": -7.5, "upper_mark_eV": -6.6}}, "states_at_the_fermi_level_per_eV_per_atom": 0.43, "mean_states_per_eV_per_atom_in_ranges_from_the_fermi_level": {"−1.5 to 0 eV": 0.35, "−0.3 to 0 eV": 0.44, "0 to 0.3 eV": 0.43, "0 to 1.5 eV": 0.61}, "shares_at_the_fermi_level_percent": {"La 5d": 35, "Pt 5d": 18, "La 4f": 4, "Ag 4d": 1, "Zn 3d": 1, "the rest": 41}, "states_at_the_fermi_level_per_eV_per_atom_of_its_element": {"La 5d": 0.76, "La 4f": 0.081, "Pt 5d": 0.19, "Ag 4d": 0.054, "Zn 3d": 0.011}}, "structure": {"cell": {"a": 4.15, "c": 11.334}, "sites": [["La", "2g", 0, 0.5, 0.2448], ["Pt", "1a", 0, 0, 0], ["Pt", "1b", 0.5, 0.5, 0], ["Pt", "2g", 0, 0.5, 0.6543], ["Ag", "1c", 0.5, 0.5, 0.5], ["Zn", "1d", 0, 0, 0.5], ["Zn", "2g", 0, 0.5, 0.8741]], "relaxed_in": "r²SCAN", "starting_structure": "a calculated one from the Alexandria database"}, "ground_state": {"method": "r²SCAN", "program": "our DFT code", "energy_above_hull_meV_per_atom": 55, "magnetic_order": "none"}, "notes_on_the_results": {"notes": ["Within 1.5 eV of the Fermi level the density of states, per eV and atom and averaged over about 0.1 eV, is highest (0.92) at +1.20 eV. Within 1.5 eV of the Fermi level it is lowest (0.23) at −0.55 eV.", "The rest of the states lies in shells that aren't named, such as most elements' outer s, or in no orbital, as between the atoms. At the Fermi level it is so large that the named shells are a poor description. Most metals' empty p shells aren't projected on, so their neighbours' counts and shares take in part of that weight."]}, "run_times": {"this_property": ["Our DFT code, r²SCAN single point with density of states (10 atoms, 243 k-points, 1,536-point k-mesh for the density of states): 43 s on 16 vCPUs (AMD EPYC)."]}}